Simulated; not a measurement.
{"fragment": "O", "formula": "O", "covered_by": "F*, 8 in the cell, or 7.1 a nm²", "face": "Mo(110)", "about": "Part of a network of reactions for the thermal atomic layer deposition of Mo on itself. The slab was cut from the crystal at rev-vdW-DF2's lattice (a = 3.149 Å), and is 6.7 Å thick, with its lowest 50% of atoms held. In rev-vdW-DF2's tests of this slab with Cl, CO and an adatom, a finer k-mesh than the energies' moved an energy of adsorption by up to 0.03 eV (1.5%), a wider cell (where the site was the same) by 0.02 eV (0.8%), and more held layers by 0.02 eV (0.9%), where the percentages are of those energies' mean size. ", "method": "Plane-wave PAW DFT in our DFT code. rev-vdW-DF2 made the structures and vibrations, from starts that learned potentials proposed, and r²SCAN+rVV10, optB88-vdW and RPBE are single points on those structures. optB88-vdW is close kin to rev-vdW-DF2, so their agreement shows little. RPBE has no dispersion, so it binds large fragments too weakly, to the slab and to each other. A star marks what is adsorbed. Energies are electronic, with no zero-point energy unless they say so. PET-MAD ran with D3 dispersion. The slab is Mo64, with its lowest 32 atoms held, in a cell of 1.12 nm² by 22.5 Å, with a dipole correction. Its k-mesh is 2×2 shifted for structures and 3×3 for energies, which are extrapolated from a Gaussian smearing of 0.2 eV. Each energy had a search for lower electronic states. rev-vdW-DF2's also tested for a magnet, and the other methods have spin only where it found one. In a bond or a structure the slab's atoms are marked (s) and the layer's (l), and z is from the slab's highest atom under the layer alone. Atoms count as bonded within 1.22 times the sum of their covalent radii plus 0.1 Å, and hollows of different stacking aren't told apart. Wavenumbers are with the slab held still, so by the reduced mass the stretch of a bond to one of its atoms is too low, by up to about half where that atom is much the lighter. The layer is held still too, so the stretch of a heavy atom's bond to one of its light atoms can be several times too low. The layer's copies are spectators, and whatever the equation names is added to them. Every structure has that same count, which stay whole on the slab but are arranged anew, and its energy is taken against the layer alone, as its own search arranged it, which needn't be the lowest way. What is added can squeeze the spectators into the rest of a small cell, which can cost more than on a wide face at this coverage. Only a metal atom that is added, bare or in a complex, may bond to spectators, and not if one of its ligands is their like. Any other bond to one counts as another species, and so as another step. Whether such a layer would form, or last at a process's temperature, isn't tested here.", "the_layer_alone_in_rev-vdW-DF2": {"copies_by_their_bonds": {"F to 2 Mo": 8}}, "known_errors": ["Against 9 binding energies of H, O and small molecules on Ru, Rh and Ir, derived from measurements, the mean absolute error was 0.33 eV (29% of the mean size) in rev-vdW-DF2, 0.49 (43%) in r²SCAN+rVV10, 0.33 (29%) in optB88-vdW and 0.29 (25%) in RPBE. In rev-vdW-DF2, all of them were too strong. RPBE's error is mostly that of NH₃ and two alkanes, which it binds too weakly or not at all. In rev-vdW-DF2, 7 differences between them of over 0.2 eV (0.61 on average) were 25% off, and 100% had the right sign. So rev-vdW-DF2 missed our pass mark (0.2 eV and 25%, with differences under 50% off and 85% right in sign). Trends between faces are barely tested. No measured case had a halogen, a precursor or a large ligand, or was on Mo or a compound.", "That check is of clean faces. Among spectators only two values were checked, water's binding among O on Ru and CO's barrier to burning among O on Rh (with 0.44 of a layer, against the measured 0.5), and the mean absolute error was 0.18 eV (20% of the mean size) in rev-vdW-DF2, 0.33 (37%) in r²SCAN+rVV10, 0.18 (21%) in optB88-vdW and 0.27 (30%) in RPBE. These are too few for a pass.", "A lower arrangement may exist. A fragment that is no step's reactant has seldom had such a start.", "Of 161 random states and tops on covered faces, a search twice as long from another seed found one lower by over 0.1 eV for 29 (18%), by 1.12 eV at most, and only a higher one for 25. It found one for 1 of the 2 that had none.", "In 14 random cases with no spin in the narrower cells, VASP's r²SCAN+rVV10 gave the saddles' heights over their two ends within 0.008 eV of this program's on average (1.0% of their mean size), and 0.04 eV at worst."], "search": "The learned potential PET-MAD relaxed 72 starts, and then 32 changes to the lowest. Another learned potential relaxed the lowest again. DFT relaxed 5 of the proposed structures.", "reaction": "H2O(g) → O* + H2(g)", "its_energy_eV": {"covered": {"rev-vdW-DF2": -1.42, "r²SCAN+rVV10": -1.58, "optB88-vdW": -1.47, "RPBE": -0.91, "range": "0.67 eV, 50% of their mean size (0.16 eV without RPBE)", "signs": "agree"}, "clean": {"rev-vdW-DF2": -1.82, "r²SCAN+rVV10": -1.92, "optB88-vdW": -1.91, "RPBE": -1.41}}, "rise_from_the_clean_face_eV": {"rev-vdW-DF2": 0.4, "r²SCAN+rVV10": 0.34, "optB88-vdW": 0.44, "RPBE": 0.49, "range": "0.15 eV, 36% of their mean size (0.10 eV without RPBE)", "signs": "agree"}, "in_rev-vdW-DF2": {"bonded": "O to 3 Mo", "bonded_on_the_clean_face": "O to 3 Mo", "bonds_to_the_slab_Å": {"O1–Mo(s)": [2.02, 2.03, 2.04]}, "bader_charge_e": -1.01, "work_function_eV": {"the_layer_alone": 5.54, "with_it": 5.62}, "wavenumbers_cm-1": "370 403 537", "to_the_nearest_spectators_Å": ["O1–F(l) 2.64", "O1–F(l) 2.86", "O1–F(l) 2.96"], "structure_Å": "O1 0.00 0.00 1.21; Mo(s) -0.46 -1.59 0.04; Mo(s) -1.31 0.92 -0.02; Mo(s) 1.40 0.96 0.09; F(l) 0.87 -2.48 1.45; F(l) -1.57 2.37 1.56; F(l) 2.82 0.77 1.65"}, "run_times": ["a search for a fragment's layers with the learned potential PET-MAD (90 atoms): 5,253 s on 16 vCPUs (AMD EPYC).", "anneals by molecular dynamics, and relaxations with a learned potential, and not DFT (72 atoms): 98 s on one shared H100.", "relaxations with a learned potential, and not DFT, 2 runs (72 to 73 atoms): 1 to 2 s each on one shared H100.", "rev-vdW-DF2 relaxation of a slab in our DFT code, 9 runs (72 to 73 atoms): 40 to 161 s each on 16 vCPUs (AMD EPYC, Intel Xeon).", "rev-vdW-DF2 single point on a slab in our DFT code, with a search for lower electronic states, 3 runs (72 to 73 atoms): 21 to 434 s each on 16 vCPUs (AMD EPYC, Intel Xeon).", "a search for a fragment's poses with the learned potential PET-MAD (65 atoms): 39 s on 16 vCPUs (AMD EPYC).", "a search for a fragment's poses among spectators with the learned potential PET-MAD (73 atoms): 190 s on 16 vCPUs (AMD EPYC).", "r²SCAN+rVV10 single point on a slab in our DFT code, with a search for lower electronic states, 2 runs (72 to 73 atoms): 111 to 288 s each on 16 vCPUs (AMD EPYC, Intel Xeon).", "optB88-vdW single point on a slab in our DFT code, with a search for lower electronic states, 2 runs (72 to 73 atoms): 39 to 48 s each on 16 vCPUs (AMD EPYC).", "RPBE single point on a slab in our DFT code, with a search for lower electronic states, 2 runs (72 to 73 atoms): 32 to 512 s each on 16 vCPUs (AMD EPYC, Intel Xeon).", "rev-vdW-DF2 force constants of an adsorbate by finite differences in our DFT code (73 atoms): 360 s on 16 vCPUs (Intel Xeon)."]}